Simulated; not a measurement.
{"formula": "CoRuP", "space_group": "P4/nmm", "property": "Bader charges", "method": {"name": "r²SCAN, with Bader's analysis of the density", "program": "our DFT code", "known_error": "In our tests on over 100 crystals, our DFT code's and VASP's mean charges of an element differed by 0.01 e in the median, and by about 0.3 e at most, in perchlorates, where our DFT code's match a calculation with all the electrons."}, "notes": ["A Bader charge is not an oxidation state: in a salt it's usually smaller, and in an alloy it also counts how the atoms share the space.", "Our own script averages the atoms' charges, and gives any maximum of the density on a bond between two like atoms of a non-metal or metalloid to those atoms.", "Electrons between the atoms, as in an electride, count as an atom's unless the density has a maximum there.", "The remaining notes are on the crystal's structure and ground state.", "r²SCAN puts the magnetic metals Cr, Fe and Co too low in energy beside many of their compounds, so one that has been made can seem unstable, most of all where that element is among its competing phases.", "r²SCAN can give a metal moments that are too large, or that the real one lacks, and can choose the wrong order."], "caution": "The crystal's structure or ground state is in some doubt; see the notes after the results.", "structure": {"origin_choice": 2, "cell": {"a": 3.543, "c": 5.654}, "sites": [["Co", "2a", 0.75, 0.25, 0], ["Ru", "2c", 0.25, 0.25, 0.3607], ["P", "2c", 0.25, 0.25, 0.7594]], "relaxed_in": "r²SCAN", "starting_structure": "a calculated one from the Alexandria database"}, "values": {"mean_charges_e": {"Co": 0.19, "Ru": 0.19, "P": -0.38}, "mean_basin_volumes_Å3": {"Co": 9.1, "Ru": 14.2, "P": 12.2}}, "ground_state": {"method": "r²SCAN", "program": "our DFT code", "energy_above_hull_meV_per_atom": 34, "magnetic_order": "ferromagnetic"}, "notes_on_the_results": {"notes": ["The remaining notes are on the crystal's structure and ground state.", "The crystal lies 34 meV per atom above another structure of this formula, one built by analogy with a form of FeCoP, in space group Pnma.", "The ground state leaves out spin–orbit coupling, which is strong on Ru, and can change or remove the moments, and with them the order and any gap."]}, "run_times": {"this_property": ["Our DFT code, r²SCAN single point with Bader charges (6 atoms, 1,568 k-points, spin-polarised): 72 s on 4 vCPUs (AMD EPYC)."]}}